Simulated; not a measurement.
{"formula": "Ca3Al2P4", "space_group": "C2/c", "property": "point defect", "of": {"defect": "O on P's site", "site": ["P", "8f", 0.1558, 0.0859, 0.9359]}, "method": {"name": "r²SCAN supercell at one k-point, searched from several starting structures in PBEsol, corrected for its size, and set against HSE06's band edges", "program": "VASP 6.6.1, with our DFT code for the band edges and the permittivity, and pydefect 0.10.1 for the correction", "known_error": "Twenty donors' levels were 0.15 eV from measured ones on average, but the seven deeper than 0.1 eV were 0.4 off and the worst 1.4; formation energies were 0.5 eV off for Schottky and Frenkel pairs, nearly all in halides, and a like calculation of neutral oxygen vacancies was 0.8 eV off."}, "notes": ["Charges from +1 to −1 were calculated, in a supercell of 54 atoms whose images lie 9.8 Å apart. There, at one mean-value k-point, away from Γ, VASP relaxed twelve defect structures with PBEsol, and then, with r²SCAN, the best at each charge that the defect held. A relaxation stops, often at its first step in the second functional, once it is predicted to gain under 4 meV more in the first or 8 meV in the second, and that gain is counted. One that runs out of steps may have up to 50 meV left. The size correction (after Kumagai and Oba) uses a static permittivity of 14 to 22 by axis. Of two sites it is on the one that is lowest at a charge of +1, by 0.39 eV in PBEsol. Its other charges were started only there, and on another site its levels may differ.", "O₂ is taken as no richer than at 1000 K and 1 bar, and all else is at 0 K.", "Only the nearest neighbours are listed, so longer bonds may be left out.", "The remaining notes are on the crystal's structure and ground state.", "The gap in r²SCAN is typically 20 to 30% too narrow, by our tests."], "values": {"host_band_gap_eV": 1.93, "stable_charges": [1, -1], "further_charges_may_be_stable": true, "transition_levels": [{"charges": "+1/-1", "above_valence_band_eV": 1.74, "below_conduction_band_eV": 0.19}], "formation_energy_with_fermi_level_at_valence_band_top_eV": {"+1": 0.08, "0": 1.86, "-1": 3.55}, "formation_energy_with_fermi_level_in_mid_gap_eV": 1.04, "growth_for_these_energies": {"favours_the_defect": "most", "chemical_potentials_from_elements_at_0_K_eV": {"O": -5.53, "P": -1.8}, "in_equilibrium_with": ["elemental Al", "solid Ca₃AlP₃ (structure by analogy)", "solid CaAl₂O₄ from the Materials Project"]}, "capture_of_a_carrier": {"charge_before": -1, "captures": "hole", "zero_phonon_line_eV": 1.69, "relaxation_energy_eV": 0.6, "mean_phonon_energy_meV": 38, "huang_rhys_factor": 15.8, "classical_barrier_to_nonradiative_capture_eV": 0.5, "emission_peak_if_radiative_eV": 1.09, "emission_width_at_300_K_eV": 0.45}}, "structure": {"cell": {"a": 12.631, "b": 9.821, "c": 6.46, "beta": 90.39}, "sites": [["Ca", "4e", 0, 0.0986, 0.25], ["Ca", "8f", 0.1206, 0.3708, 0.972], ["Al", "8f", 0.2037, 0.124, 0.5892], ["P", "8f", 0.1136, 0.3281, 0.4765], ["P", "8f", 0.1558, 0.0859, 0.9359]], "relaxed_in": "r²SCAN", "starting_structure": "a calculated one from the Materials Project"}, "ground_state": {"method": "r²SCAN", "program": "our DFT code", "energy_above_hull_meV_per_atom": 0, "magnetic_order": "none"}, "notes_on_the_results": {"notes": ["Aligned by the mean electrostatic potential, HSE06's valence-band top lies 0.26 eV below r²SCAN's, and its conduction-band bottom 0.11 eV above r²SCAN's, whose gap is 1.56 eV with the supercell's settings. Unless it is said below, a deep level stays put while those edges move, so its depth changes by that edge's shift.", "The level (+1/−1) takes more than one electron at once, but there the charge 0 lies 0.05 eV higher, so near that a negative U isn't shown.", "At a charge of +1, it has 2 Al at 1.83 Å and 2 Ca at 2.81 to 3.01 Å, where P had 2 Al at 2.36 Å and 4 Ca at 2.84 to 2.93 Å (of which 2 Ca are now 3.18 to 3.45 Å away), and lies 0.5 Å off the site. At a charge of −1, it has 2 Al at 1.81 to 1.92 Å and 2 Ca at 2.28 to 2.48 Å, where P had 2 Al at 2.36 Å and 4 Ca at 2.84 to 2.93 Å (of which 2 Ca are now 3.66 to 3.88 Å away), and lies 0.9 Å off the site, and one Al atom has moved 0.9 Å towards the defect's site.", "At a charge of −1 the defect can capture a hole from the valence-band top, which frees 1.69 eV. The atoms then move, by 3.2 amu^½ Å in mass-weighted distance, and give 0.60 eV to phonons, so the emission peaks at 1.09 eV. Of that relaxation, 0.11 eV is the correction for the cell's size, mostly for the ions' polarisation beyond it. The motion and its forces are only those within the cell. By the forces that set off that motion, the phonons' mean energy is 38 meV, and so the Huang–Rhys factor is 16. That makes the band 0.35 eV wide at half its height in the cold, and 0.45 eV at 300 K. The two states' parabolas cross 0.50 eV up, which is the classical barrier to capture without light. Any error in HSE06's gap passes into these energies. This capture is at the level (0/−1), 1.69 eV above the valence-band top and 0.24 eV below the conduction-band bottom. That isn't among the levels above, since the state at a charge of 0 misses being stable by 0.05 eV where it comes nearest. In that state, with one unpaired electron and 59% of the atoms' spin on one Al, one O and one Ca, it has 2 Al at 1.83 to 1.93 Å and 2 Ca at 2.38 to 2.70 Å, where P had 2 Al at 2.36 Å and 4 Ca at 2.84 to 2.93 Å (of which 2 Ca are now 3.49 to 3.62 Å away), and lies 0.7 Å off the site. Stiff modes rule the phonons' mean energy, so the Huang–Rhys factor is a lower bound. In our tests in GaN, this method's emission peaks were 0.15 to 0.9 eV too low."]}, "run_times": {"this_property": ["Our DFT code, r²SCAN single point (18 atoms, 24 k-points): 9 s on 4 vCPUs (Intel Xeon Platinum 8375C).", "Our DFT code, HSE06 single point with band energies (18 atoms, 36 k-points, bands at 1 k-point): 3.3 min on 16 vCPUs (AMD EPYC).", "Our DFT code, r²SCAN single point with band energies (18 atoms, 50 k-points, bands at 4 k-points): 17 s on 4 vCPUs (Intel Xeon 6975P-C).", "Our DFT code, r²SCAN DFPT Γ-point phonons, permittivity and Born charges with their ground state (18 atoms, 48 k-points, further k-points of its own for the field's response): 5.5 min on 4 vCPUs (Intel Xeon 6975P-C).", "pydefect, finite-size charge corrections, 12 runs: 2 to 4 s each on 4 vCPUs (AMD EPYC), summing to 35 s.", "Its runs, timed or not, include those on the perfect crystal, and any on an element, but not those behind its hull of competing phases."]}}